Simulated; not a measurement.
{"formula": "C10H8F2O2", "space_group": "P1", "property": "refractive index and optical absorption", "method": {"name": "r²SCAN+rVV10 by independent particles, moved to HSE06's gap, without excitons, local fields, phonons or spin–orbit coupling", "program": "dft", "known_error": "In our tests on three crystals of molecules or rare-gas atoms the refractive index was 6 to 9% too high, partly because their relaxed cells are denser than the measured ones."}, "notes": ["Local fields, which are strong in a molecule or a molecular ion, would lower the index most along its bonds, and can halve the birefringence, though they hardly changed a carbonate's.", "The onsets rest on HSE06's gap, which is too narrow in such crystals, and leave out excitons, which lower a real edge and so take back much of that error, or reverse it. In our two tests, that gap lay 0.3 and 0.4 eV above the measured edge of absorption.", "Coordinates of k are in the reciprocal axes of the conventional cell.", "The remaining notes are on the crystal's structure and ground state.", "In a crystal of molecules, the gap in r²SCAN+rVV10 was typically 35 to 45% narrower than by G₀W₀ in our tests."], "structure": {"cell": {"a": 5.335, "b": 8.358, "c": 9.806, "alpha": 71.27, "beta": 75.35, "gamma": 77.57}, "sites": [["C", "1a", 0, 0, 0], ["C", "1a", 0.0008, 0.6644, 0.1759], ["C", "1a", 0.1518, 0.7718, 0.1897], ["C", "1a", 0.1569, 0.9393, 0.1042], ["C", "1a", 0.3975, 0.1997, 0.498], ["C", "1a", 0.4026, 0.7774, 0.7602], ["C", "1a", 0.386, 0.6034, 0.626], ["C", "1a", 0.4413, 0.0309, 0.5808], ["C", "1a", 0.5617, 0.311, 0.9899], ["C", "1a", 0.5974, 0.2746, 0.3911], ["C", "1a", 0.6796, 0.7612, 0.6628], ["C", "1a", 0.6884, 0.9358, 0.557], ["C", "1a", 0.676, 0.6185, 0.5946], ["C", "1a", 0.7402, 0.1535, 0.8226], ["C", "1a", 0.8528, 0.3209, 0.9527], ["C", "1a", 0.84, 0.1751, 0.3714], ["C", "1a", 0.8412, 0.8976, 0.9848], ["C", "1a", 0.8436, 0.7303, 0.0717], ["C", "1a", 0.8921, 0.0061, 0.4513], ["C", "1a", 0.965, 0.1703, 0.8881], ["H", "1a", 0.0064, 0.5333, 0.2433], ["H", "1a", 0.0868, 0.9356, 0.4319], ["H", "1a", 0.1453, 0.1917, 0.8073], ["H", "1a", 0.2812, 0.0172, 0.118], ["H", "1a", 0.2879, 0.6919, 0.5395], ["H", "1a", 0.3469, 0.4747, 0.6446], ["H", "1a", 0.3907, 0.777, 0.8727], ["H", "1a", 0.4345, 0.4317, 0.9908], ["H", "1a", 0.5082, 0.2155, 0.0952], ["H", "1a", 0.5627, 0.4066, 0.3268], ["H", "1a", 0.7613, 0.6504, 0.4774], ["H", "1a", 0.7849, 0.499, 0.6494], ["H", "1a", 0.7715, 0.1822, 0.7036], ["H", "1a", 0.8325, 0.7278, 0.7271], ["H", "1a", 0.896, 0.4407, 0.8707], ["H", "1a", 0.9325, 0.3101, 0.0475], ["O", "1a", 0.2637, 0.9455, 0.6892], ["O", "1a", 0.2784, 0.648, 0.7618], ["O", "1a", 0.5181, 0.2594, 0.8714], ["O", "1a", 0.6979, 0.9749, 0.879], ["F", "1a", 0.0394, 0.2478, 0.2703], ["F", "1a", 0.1603, 0.2945, 0.5219], ["F", "1a", 0.3038, 0.7077, 0.2927], ["F", "1a", 0.6927, 0.6304, 0.0551]], "relaxed_in": "r²SCAN+rVV10", "starting_structure": "a measured one from the Crystallography Open Database"}, "values": {"refractive_index_at_long_wavelengths": 1.7, "electronic_permittivity": 2.89, "refractive_index_at_589_nm": 1.73, "refractive_index_at_589_nm_by_polarisation": {"at 25° from c": 1.62, "along a": 1.73, "at 38° from b": 1.84}, "birefringence_at_long_wavelengths": 0.193, "birefringence_at_589_nm": 0.216, "abbe_number": 29, "onset_of_direct_absorption_at_1_per_μm_eV": 4.74, "onset_above_band_gap_eV": 0.13, "onset_of_direct_absorption_at_10_per_μm_eV": 4.77, "direct_absorption_at_589_nm_per_μm": 0, "efficiency_of_an_ideal_solar_cell_0.5_μm_thick_by_direct_absorption_percent": 0.0}, "ground_state": {"method": "r²SCAN+rVV10", "program": "dft", "energy_above_hull_meV_per_atom": 288, "magnetic_order": "none"}, "notes_on_the_results": {"notes": ["Every transition is moved up by 0.87 eV, which makes the least direct gap 4.74 eV, as in HSE06. The band gap in HSE06 is 4.61 eV, and without phonons nothing is absorbed between the two.", "The transition across r²SCAN+rVV10's least direct gap, at a point near k = (0.45, 0.53, 0.62), is weak: its Kane energy 2|p|²/m is 0.43 eV, as a mean over polarisations. The first transition at that point whose mean Kane energy is 1 eV or more lies 0.89 eV higher. But absorption is strong just above that gap, so the transition across the least direct gap doesn't describe the edge.", "The polarisations' onsets lie close together: their spread, from where one reaches 1 per μm to where all do, is 0.04 eV.", "Up to 12 eV, the mean ε₂, smoothed by 0.1 eV, has peaks of 2.1 at 5.1 eV, 5.2 at 5.8 eV and 2.7 at 6.8 eV.", "The remaining notes are on the crystal's structure and ground state.", "Its volume ends 8% smaller than in the measured structure from which it began. The calculation leaves out thermal and zero-point expansion."]}, "run_times": {"this_property": ["HSE06 single point with band energies (44 atoms, 18 k-points, bands at 7 k-points): 23 s on 16 vCPUs (AMD EPYC).", "r²SCAN+rVV10 single point with independent-particle optics (44 atoms, 60 k-points, 30-point k-mesh for the optics, 175 bands, k·p interpolation between the k-points): 32 s on 16 vCPUs (Intel Xeon).", "r²SCAN+rVV10 single point with independent-particle optics (44 atoms, 60 k-points, 1 k-point for the optics, 65 empty bands): 29 s on 16 vCPUs (Intel Xeon).", "Together these used 22 vCPU-minutes."]}}